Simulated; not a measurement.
{"formula": "HfS2", "space_group": "P-3m1", "property": "core-level shift in X-ray photoemission", "of": {"line": "S 2p", "reference": "2H-TaS₂, in space group 194"}, "method": {"name": "r²SCAN without spin–orbit coupling, with a core electron taken out of one atom in a supercell of 54 atoms, and the valence electrons relaxed (ΔSCF). Our own script subtracts the reference crystal's result", "program": "VASP 6.6.1, with our DFT code and pydefect 0.10.1 for a charged supercell's images", "known_error": "In our tests on 31 lines of mostly covalent crystals with a gap and no oxygen or halogen, it missed the measured shifts by 0.3 eV on average, usually too high, and by about 0.9 in diamond, AlN and ZnS, while in ionic oxides most shifts were about 1 eV too high."}, "notes": ["The hole leaves the supercell charged. The screening part includes a correction of +0.25 eV for its periodic images, with the electrons' permittivity of 4.8 to 8.8 that our DFT code gives in r²SCAN.", "Counted from the valence band's top, as the known error's measurements of such crystals are too, a shift tells as much of that top as of the atom's charge. Counted from the Fermi level, as most spectra are, the line would lie higher by up to that top's real distance from the conduction band. The top is r²SCAN's, whose error differs between kinds of state, so a small shift between two crystals with unlike tops may be the functional's.", "A positive shift is a higher binding energy than the reference's. The initial-state part is from the level's depth in the ground state, and the screening part is positive where the hole is screened less well than in the reference. Satellites, vibrations and surfaces are left out.", "The level's depth is from the crystal's own cell, and the screening part from two runs of the supercell with the same settings, with the hole and without. There the hole's atom is a species of its own, and the others may have softer PAW files.", "The reference was calculated at its measured structure.", "The remaining notes are on the crystal's structure and ground state.", "The gap in r²SCAN+rVV10 is typically 20 to 30% too narrow, by our tests."], "caution": "The crystal's structure or ground state is in some doubt; see the notes after the results.", "structure": {"cell": {"a": 3.63, "c": 5.88}, "sites": [["Hf", "1a", 0, 0, 0], ["S", "2d", "1/3", "2/3", 0.2445]], "relaxed_in": "r²SCAN+rVV10", "starting_structure": "a calculated one from the Materials Project"}, "values": {"binding_energy_from_the_valence_band_top_eV": 160.61, "binding_energy_shift_eV": -0.2, "initial_state_part_eV": -0.82, "screening_part_eV": 0.62, "counted_from": "the valence band's top", "reference_counted_from": "the Fermi level"}, "ground_state": {"method": "r²SCAN+rVV10", "program": "our DFT code", "energy_above_hull_meV_per_atom": 0, "magnetic_order": "none"}, "notes_on_the_results": {"notes": ["The remaining notes are on the crystal's structure and ground state.", "Only estimates put some other structures of this formula higher, so one may still be lower. They rest on stored DFT results in our DFT code's r²SCAN, shifted by a fit to the scale of our DFT code's r²SCAN+rVV10. Only the shift depends on structures that a learned potential relaxed."]}, "run_times": {"this_property": ["Our DFT code, r²SCAN DFPT permittivity and Born charges with their ground state (3 atoms, 320 k-points, 1,152-point k-mesh for the density and further k-points of its own for the field's response): 24 s on 4 vCPUs (AMD EPYC).", "pydefect, image-charge correction: 2 s on 4 vCPUs (AMD EPYC).", "Its runs, timed or not, include those on its reference."]}}